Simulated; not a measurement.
{"subject": "A step of wet etching: the Si–C bond of Si(OH)₃–CH(SiH₃)₂, attacked in water by F⁻, with 3 further water molecules", "context": "The cluster is a free molecule that stands for one site of SiC or SiCO, with no lattice to hold it. The etchant is met in ammonium fluoride and buffered HF. Clusters and etchants are crossed systematically, so this needn't be a workable etch, and one step's rate isn't a film's etch rate.", "cluster_smiles": "O[Si:1](O)(O)[CH:2]([SiH3])[SiH3]", "etchant_smiles": "[F-:3]", "numbered_atoms": "1 is the centre, 2 leaves it, and 3 or an atom like it attacks. Protons on N, O, S and halogens are free to move, so the names are of the starting forms.", "total_charge": -1, "method": {"search": "A learned potential (OrbMol-v2), with a correction for the solvent that we fitted to DFT, searched at random for the complexes, intermediates and saddles, with protons passing directly or by way of the other molecules. It kept only paths on which the named etchant breaks the named bond, though a water may bind the centre too, and which leave the cluster's other bonds whole. So an attack by another of the molecules, on another bond or on a capping group may be faster. Most of that search ran on a quicker network that we taught to copy the potential, which then refined the lowest. All structures are closed shells, so no path by way of radicals, or of the solid's own electrons and holes, was searched.", "structures_and_vibrations": "B3LYP-D4 in PySCF, in a C-PCM continuum of water with SMD's radii (but at least 2 Å for metals), then converged the lowest candidates, followed each saddle downhill to both its ends by relaxations in short steps, and gave the vibrations, by differences of its forces. Its basis is def2-SVP on H to F, and def2-TZVP on heavier atoms without the main groups' f functions, with diffuse functions on N, chalcogens and halogens. Every structure, vibration and energy here is from DFT or beyond. ", "energies": "Final energies are single points by PySCF, in the def2-TZVPD basis with density fitting, in SMD's continuum of water at 25 °C, with SMD18's radii for Br and I and at least 2 Å for each metal. Elements past Kr have def2's scalar-relativistic core potentials, and there is no other relativity, no spin–orbit coupling and no counterpoise correction. The second continuum is C-PCM, with 1.2 times the van der Waals radii (1.32 Å for H, and at least 2.4 Å for metals) and no surface tensions. The values in a vacuum are on the same structures. There most ions with two or more negative charges don't bind their last electrons, which only the basis holds in. CCSD(T) is a composite estimate of its basis limit in a vacuum, with ωB97M-V's solvation energy added: Hartree–Fock in quadruple zeta, MP2's correlation extrapolated from triple and quadruple zeta (both by PySCF), and Psi4's DLPNO-CCSD(T) less its local MP2 in triple zeta, with its normal cut-offs, but for a tight one on pairs and looser ones on triples. The bases are jun-cc-pV(n+d)Z for H, B to F and Al to Cl, cc-pwCVnZ for the d block, and aug-cc-pwCVnZ less its highest diffuse shell for the heavier p block, with core potentials from Cu on. The d block's outer cores and the heavier p block's d shells are correlated, and other cores are frozen. On 14 small reactions of ours, the local approximation was 0.014 eV (0.6% of their mean size) from canonical CCSD(T) on average, and at most 0.04 eV (3%), and bound every complex a little too weakly.", "charges_and_bond_orders": "Charges, Wiberg's bond orders (both in intrinsic atomic orbitals) and frontier levels are ωB97M-V's in SMD. Atoms are numbered by their lines in that point's own structure, and angles are in degrees.", "free_energies": "A free energy adds to each method's energy the zero-point and thermal terms of a rigid rotor and harmonic oscillator, with Grimme's free-rotor entropy for soft modes, at 1 mol/L. Each state is the lowest arrangement that was found for it, with no symmetry number or entropy of conformers, so values are for one bond. Changes of conformer and of hydrogen bonds, the moves of protons away from an intermediate's centre or within the reactants' and products' complexes, and a metal's uptake of water are all taken to be fast.", "barriers_and_rates": "The barrier is the largest rise in free energy along the path, from the separate reactants, their complex, or any intermediate that is reached before that rise's top. B3LYP-D4, with estimated thermal terms, judges which minima off the path are so reached. But where such a minimum seemed deep enough to raise the barrier, and its way in lay within about 30 kJ/mol of that top, ωB97M-V at 25 °C settles it for all methods. Every method's barrier is along the path that is lowest by ωB97M-V, which needn't be its own lowest. Rates are Eyring's, with no tunnelling or recrossing. The continuum is that of pure water at 25 °C at every temperature, which is a rough stand-in for a hot or concentrated bath, and its own entropy is counted in the energy. Bringing molecules together costs a gas's entropy here, so a barrier from the separate reactants probably grows too fast with temperature, by roughly 15 kJ/mol in 100 K, and these rates give no reliable activation energy."}, "known_errors": "These calculations missed their check against measurements, in every method. On 31 measured rates of molecules in water, ωB97M-V's barriers are 13 kJ/mol (17%) off on average, which is over a hundredfold in rate. It orders 49 of 53 clearly different pairs of molecules' rates rightly, but its differences are about as far off as the measured ones are large. Against 19 etch rates of Si, Ge and their compounds, each taken as one site's barrier, it's 27 kJ/mol (30%) off, and orders only 16 of 21 clear pairs rightly, so it doesn't predict selectivities. Its 22 activation energies are 30 kJ/mol (51%) too low on average. No molecule tested an oxidation, fluoride's attack on Si, or any bond of Si or Ge but Si–O, and nothing tested HfO₂, ZrO₂, a low-k film or any III–V compound but AlN. In our own tests, three new searches in place of the one, with an earlier and less thorough way of following them up, moved 102 barriers by 4 kJ/mol (6%) on average, 13 of them by over 10, and by at most 26. Converging and vibrating the structures again in a triple-zeta basis on every atom moved 21 smaller cases' barriers by 1.2 kJ/mol (1.4%) on average, and by at most 4. The forces leave out the grid's response. Adding it, on a finer grid, moved 34 structures' free energies by 0.3 kJ/mol on average (0.4% of a typical barrier), and by at most 3.", "separate_reactants": {"about": "The zero of every level is the cluster alone at 1 mol/L, and the etchant together with its waters at 1 mol/L, each in the continuum.", "cluster": {"centre": "Si2", "centre's_charge": 1.85, "centre's_neighbours": [{"atoms": "Si2–C5", "group": "CH(Si)(Si), which leaves", "length_ang": 1.846, "bond_order": 0.76, "charge": -1.31}, {"atoms": "Si2–O1", "group": "OH", "length_ang": 1.649, "bond_order": 0.75, "charge": -0.91, "hydrogen_bonds_accepted": 0, "angle_from_the_leaving_atom": 114}, {"atoms": "Si2–O3", "group": "OH", "length_ang": 1.648, "bond_order": 0.74, "charge": -0.91, "hydrogen_bonds_accepted": 0, "angle_from_the_leaving_atom": 106}, {"atoms": "Si2–O4", "group": "OH", "length_ang": 1.643, "bond_order": 0.76, "charge": -0.91, "hydrogen_bonds_accepted": 0, "angle_from_the_leaving_atom": 108}], "highest_filled_eV": -10.795, "lowest_empty_eV": 0.72}, "etchant_with_its_waters": {"molecules": "F⁻ + 3 H₂O", "highest_filled_eV": -11.043, "imaginary_modes_counted_as_real_per_cm": ["44i"]}}, "mechanism": "associative: the centre takes a new group, and the bond breaks afterwards", "lowest_path_found": [{"point": "the reactants' complex", "molecules": "Si₃CH₁₀O₃ + F⁻ + 3 H₂O", "free_energy_at_25_C_kJ_per_mol": {"ωB97M-V": 12.7, "PBE0-D3(BJ)": 6.6, "r²SCAN-D4": 1.7, "LC-ωPBE-D3(BJ)": 16.6, "ωB97M-V in C-PCM": 3.5}, "energy_without_thermal_terms_by_ωB97M-V_kJ_per_mol": -62.4, "centre": "Si2", "centre's_charge": 1.81, "centre's_neighbours": [{"atoms": "Si2–C5", "group": "CH(Si)(Si), which leaves", "length_ang": 1.858, "bond_order": 0.75, "charge": -1.3}, {"atoms": "Si2–O1", "group": "OH", "length_ang": 1.644, "bond_order": 0.76, "charge": -0.94, "hydrogen_bonds_accepted": 0, "angle_from_the_leaving_atom": 109}, {"atoms": "Si2–O3", "group": "OH", "length_ang": 1.645, "bond_order": 0.75, "charge": -0.95, "hydrogen_bonds_accepted": 0, "angle_from_the_leaving_atom": 107}, {"atoms": "Si2–O4", "group": "OH", "length_ang": 1.643, "bond_order": 0.77, "charge": -0.94, "hydrogen_bonds_accepted": 0, "angle_from_the_leaving_atom": 108}]}, {"point": "saddle 1", "what": "Between the two ends of its descents, Si2–F8 forms.", "unstable_mode_per_cm": "120i", "that_mode_mostly_changes": ["Si2–F8"], "free_energy_at_25_C_kJ_per_mol": {"ωB97M-V": 41.6, "PBE0-D3(BJ)": 51.1, "r²SCAN-D4": 40.9, "LC-ωPBE-D3(BJ)": 52.1, "ωB97M-V in C-PCM": 46.3}, "energy_without_thermal_terms_by_ωB97M-V_kJ_per_mol": -36.0, "centre": "Si2", "centre's_charge": 1.8, "centre's_neighbours": [{"atoms": "Si2–C5", "group": "CH(Si)(Si), which leaves", "length_ang": 1.872, "bond_order": 0.73, "charge": -1.29}, {"atoms": "Si2–O1", "group": "OH", "length_ang": 1.665, "bond_order": 0.73, "charge": -0.91, "hydrogen_bonds_accepted": 0, "angle_from_the_leaving_atom": 119}, {"atoms": "Si2–O3", "group": "OH", "length_ang": 1.679, "bond_order": 0.7, "charge": -0.88, "hydrogen_bonds_accepted": 1, "angle_from_the_leaving_atom": 116}, {"atoms": "Si2–O4", "group": "OH", "length_ang": 1.697, "bond_order": 0.65, "charge": -0.94, "hydrogen_bonds_accepted": 0, "angle_from_the_leaving_atom": 103}, {"atoms": "Si2–F8", "group": "F", "length_ang": 2.133, "bond_order": 0.23, "charge": -0.65, "hydrogen_bonds_accepted": 2, "angle_from_the_leaving_atom": 85}]}, {"point": "intermediate 1", "what": "an adduct", "molecules": "Si₃CH₁₀O₃F⁻ + 3 H₂O", "free_energy_at_25_C_kJ_per_mol": {"ωB97M-V": 29.9, "PBE0-D3(BJ)": 37.1, "r²SCAN-D4": 29.3, "LC-ωPBE-D3(BJ)": 38.5, "ωB97M-V in C-PCM": 30.7}, "energy_without_thermal_terms_by_ωB97M-V_kJ_per_mol": -48.1, "centre": "Si2", "centre's_charge": 1.8, "centre's_neighbours": [{"atoms": "Si2–C5", "group": "CH(Si)(Si), which leaves", "length_ang": 1.887, "bond_order": 0.7, "charge": -1.29}, {"atoms": "Si2–O1", "group": "OH", "length_ang": 1.694, "bond_order": 0.68, "charge": -0.88, "hydrogen_bonds_accepted": 1, "angle_from_the_leaving_atom": 119}, {"atoms": "Si2–O3", "group": "OH", "length_ang": 1.687, "bond_order": 0.71, "charge": -0.91, "hydrogen_bonds_accepted": 0, "angle_from_the_leaving_atom": 121}, {"atoms": "Si2–O4", "group": "OH", "length_ang": 1.748, "bond_order": 0.57, "charge": -0.9, "hydrogen_bonds_accepted": 1, "angle_from_the_leaving_atom": 93}, {"atoms": "Si2–F8", "group": "F", "length_ang": 1.842, "bond_order": 0.39, "charge": -0.64, "hydrogen_bonds_accepted": 1, "angle_from_the_leaving_atom": 89}]}, {"point": "saddle 2", "what": "Between the two ends of its descents, Si2–C5 breaks and H14 moves from O4 to C5.", "unstable_mode_per_cm": "175i", "that_mode_mostly_changes": ["C5–H14", "Si2–C5"], "free_energy_at_25_C_kJ_per_mol": {"ωB97M-V": 107.0, "PBE0-D3(BJ)": 106.2, "r²SCAN-D4": 96.7, "LC-ωPBE-D3(BJ)": 126.4, "ωB97M-V in C-PCM": 96.4}, "energy_without_thermal_terms_by_ωB97M-V_kJ_per_mol": 37.9, "centre": "Si2", "centre's_charge": 1.95, "centre's_neighbours": [{"atoms": "Si2–C5", "group": "CH(Si)(Si), which leaves", "length_ang": 2.851, "bond_order": 0.13, "charge": -1.38}, {"atoms": "Si2–O1", "group": "OH", "length_ang": 1.621, "bond_order": 0.79, "charge": -0.93, "hydrogen_bonds_accepted": 0, "angle_from_the_leaving_atom": 86}, {"atoms": "Si2–O3", "group": "OH", "length_ang": 1.652, "bond_order": 0.71, "charge": -0.88, "hydrogen_bonds_accepted": 1, "angle_from_the_leaving_atom": 81}, {"atoms": "Si2–O4", "group": "OH", "length_ang": 1.643, "bond_order": 0.75, "charge": -0.92, "hydrogen_bonds_accepted": 0, "angle_from_the_leaving_atom": 76}, {"atoms": "Si2–F8", "group": "F", "length_ang": 1.635, "bond_order": 0.58, "charge": -0.61, "hydrogen_bonds_accepted": 0, "angle_from_the_leaving_atom": 174}], "other_changing_bonds": [{"atoms": "C5–H14", "length_ang": 2.189, "bond_order": 0.05}]}, {"point": "the products' complex", "molecules": "SiH₂O₃F⁻ + Si₂CH₈ + 3 H₂O", "free_energy_at_25_C_kJ_per_mol": {"ωB97M-V": -49.2, "PBE0-D3(BJ)": -46.4, "r²SCAN-D4": -59.8, "LC-ωPBE-D3(BJ)": -38.6, "ωB97M-V in C-PCM": -50.0}, "energy_without_thermal_terms_by_ωB97M-V_kJ_per_mol": -116.7, "centre": "Si2", "centre's_charge": 1.92, "centre's_neighbours": [{"atoms": "Si2–C5", "group": "CH₂(Si)(Si), which leaves", "length_ang": 3.973, "bond_order": 0, "charge": -1.08}, {"atoms": "Si2–O1", "group": "OH", "length_ang": 1.639, "bond_order": 0.74, "charge": -0.95, "hydrogen_bonds_accepted": 0}, {"atoms": "Si2–O3", "group": "O", "length_ang": 1.575, "bond_order": 0.99, "charge": -1.08, "hydrogen_bonds_accepted": 2}, {"atoms": "Si2–O4", "group": "OH", "length_ang": 1.654, "bond_order": 0.71, "charge": -0.93, "hydrogen_bonds_accepted": 0}, {"atoms": "Si2–F8", "group": "F", "length_ang": 1.634, "bond_order": 0.58, "charge": -0.61, "hydrogen_bonds_accepted": 0}]}], "barrier": {"at_25_C_kJ_per_mol": {"ωB97M-V": 107.0, "PBE0-D3(BJ)": 106.2, "r²SCAN-D4": 96.7, "LC-ωPBE-D3(BJ)": 126.4, "ωB97M-V in C-PCM": 96.4}, "range_over_the_methods_kJ_per_mol": 30.0, "that_range_as_percent_of_ωB97M-V's_barrier": 28, "by_ωB97M-V_it_runs": "from the separate reactants to saddle 2", "its_parts_by_ωB97M-V_kJ_per_mol": {"energy_in_a_vacuum": -63.8, "the_continuum": 101.7, "zero_point_energy": 10.5, "thermal_enthalpy": -4.0, "minus_T_times_entropy": 62.6}, "the_same_rise_by_the_structures'_B3LYP-D4_kJ_per_mol": 126.5}, "rates": [{"celsius": 25, "barrier_by_ωB97M-V_kJ_per_mol": 107.0, "log10_of_the_rate_per_second_with_1_mol_per_L_of_etchant": {"ωB97M-V": -5.9, "PBE0-D3(BJ)": -5.8, "r²SCAN-D4": -4.1, "LC-ωPBE-D3(BJ)": -9.3, "ωB97M-V in C-PCM": -4.1}, "log10_of_the_dilute_rate_constant_from_the_separate_reactants_by_ωB97M-V_L_per_mol_s": -5.9}, {"celsius": 80, "barrier_by_ωB97M-V_kJ_per_mol": 118.3, "log10_of_the_rate_per_second_with_1_mol_per_L_of_etchant": {"ωB97M-V": -4.6, "PBE0-D3(BJ)": -4.5, "r²SCAN-D4": -3.1, "LC-ωPBE-D3(BJ)": -7.5, "ωB97M-V in C-PCM": -3.1}}], "net_reaction": {"about": "That bond's reaction with the neutral reagent, between separate molecules in the continuum with no explicit water, each at 1 mol/L but for water, which is pure. Against eight measured equilibria, ωB97M-V's net reactions are 28 kJ/mol (109%) too favourable for the four in which HF replaces a borate's OH, and 6 (47%) off on average for the rest. Against the NBS tables (Wagman et al., J. Phys. Chem. Ref. Data 11, Suppl. 2, 1982), ωB97M-V in SMD hydrates a lone HF 14 kJ/mol (43%) too weakly, and a water 4 kJ/mol (16%) too strongly, which by itself makes the side with HF too high.", "smiles": "F + O[Si](O)(O)C([SiH3])[SiH3] >> O[Si](O)(O)F + [SiH3]C[SiH3]", "free_energy_at_25_C_kJ_per_mol": {"ωB97M-V": -125.9, "PBE0-D3(BJ)": -119.3, "r²SCAN-D4": -133.1, "LC-ωPBE-D3(BJ)": -116.8, "CCSD(T)": -127.6, "ωB97M-V in C-PCM": -127.1}, "energy_without_thermal_terms_by_ωB97M-V_kJ_per_mol": -115.1}, "other_saddles_or_held_points": {"about": "These are the structures' own B3LYP-D4 energies, with no thermal terms, above the reactants' complex. None is on the paths above.", "list": [{"between": ["the reactants' complex", "an adduct"], "is_a_saddle": true, "energy_kJ_per_mol": 96.2, "changing_bonds_ang": ["Si–O 1.98", "F–H 1.15", "O–H 1.20"]}]}, "starts_in_the_search": 8166, "series": ["Si(OH)₃ bound to a bridging C, in which what changes is the group that leaves", "Si(OH)₃–CH(SiH₃)₂ with each etchant"], "structures_ang": {"the separate cluster": ["O 0.636 2.360 -0.881", "Si 0.464 0.722 -0.964", "O -0.865 0.333 -1.856", "O 1.863 0.175 -1.629", "C 0.238 -0.099 0.674", "Si 0.617 -1.944 0.668", "Si -1.447 0.244 1.442", "H -0.134 2.895 -0.636", "H -0.978 0.715 -2.740", "H 2.219 0.607 -2.421", "H 0.982 0.362 1.352", "H 0.137 -2.565 1.931", "H -0.074 -2.614 -0.463", "H 2.075 -2.188 0.551", "H -1.876 1.645 1.194", "H -1.386 0.020 2.908", "H -2.472 -0.667 0.872"], "the reactants' complex": ["O -1.621 -0.146 -0.240", "Si -0.091 0.453 -0.277", "O 0.703 0.106 1.121", "O 0.728 -0.138 -1.574", "C -0.175 2.303 -0.427", "Si 1.485 3.143 -0.165", "Si -1.502 3.080 0.653", "F 0.135 -3.820 0.102", "O 1.795 -2.330 1.384", "O 0.387 -2.723 -2.211", "O -2.008 -2.584 0.805", "H -1.773 -1.046 0.162", "H 1.125 -0.791 1.220", "H 0.590 -1.092 -1.826", "H -0.467 2.521 -1.472", "H 2.595 2.393 -0.806", "H 1.785 3.265 1.286", "H 1.460 4.513 -0.740", "H -1.320 4.556 0.719", "H -2.861 2.811 0.120", "H -1.426 2.558 2.042", "H 1.186 -2.948 0.880", "H 2.647 -2.381 0.926", "H 0.266 -3.190 -1.332", "H -0.442 -2.861 -2.692", "H -2.021 -2.550 1.774", "H -1.182 -3.101 0.569"], "saddle 1": ["O -0.715 0.078 -1.755", "Si -0.859 -0.596 -0.239", "O -0.074 -2.039 0.106", "O -2.375 -1.272 -0.591", "C -1.234 0.520 1.217", "Si -1.881 2.187 0.664", "Si 0.134 0.701 2.485", "F 1.128 0.156 -0.050", "O 2.029 2.526 -0.818", "O 0.835 -3.310 -2.206", "O 2.729 -1.179 -1.797", "H 0.120 0.550 -1.882", "H 0.820 -1.897 0.452", "H -2.760 -1.801 0.121", "H -2.090 0.061 1.746", "H -3.090 2.044 -0.188", "H -2.254 3.018 1.842", "H -0.860 2.943 -0.105", "H 1.055 1.828 2.196", "H -0.496 1.014 3.802", "H 0.920 -0.541 2.685", "H 1.672 1.662 -0.499", "H 1.313 3.156 -0.652", "H 1.162 -4.197 -1.991", "H 0.416 -2.986 -1.377", "H 2.166 -1.950 -2.017", "H 2.189 -0.676 -1.147"], "intermediate 1": ["O 0.028 2.265 -0.412", "Si 0.293 0.646 -0.836", "O 1.205 0.307 -2.213", "O -1.199 0.564 -1.742", "C -0.230 -0.719 0.356", "Si 0.311 -0.440 2.124", "Si 0.281 -2.406 -0.262", "F 1.887 0.780 0.078", "O 4.132 -0.699 -0.027", "O -3.599 0.600 -0.541", "O -2.375 2.625 1.008", "H -2.719 0.540 -1.006", "H 2.160 0.313 -2.056", "H -1.218 1.132 -2.526", "H -1.334 -0.756 0.364", "H -0.606 -1.174 3.043", "H 0.265 0.989 2.527", "H 1.677 -0.959 2.392", "H 1.754 -2.510 -0.426", "H -0.127 -3.470 0.698", "H -0.350 -2.722 -1.570", "H 3.832 -1.613 -0.141", "H 3.299 -0.179 0.023", "H -3.689 -0.242 -0.072", "H -2.918 1.935 0.570", "H 0.755 2.638 0.108", "H -1.514 2.557 0.540"], "saddle 2": ["O -0.028 -1.925 -0.569", "Si -0.251 -1.608 1.005", "O -1.356 -0.431 1.359", "O 1.001 -1.820 2.047", "C 1.393 0.679 0.559", "Si 3.011 0.226 -0.126", "Si 1.316 1.889 1.905", "F -1.145 -2.907 1.437", "O -3.641 -0.317 -0.223", "O -0.028 -0.197 -2.608", "O -2.620 0.633 -2.581", "H 0.054 -1.207 -1.252", "H -0.998 0.471 1.399", "H 1.577 -1.040 1.901", "H 0.688 0.943 -0.248", "H 2.942 -0.908 -1.100", "H 3.947 -0.220 0.956", "H 3.798 1.273 -0.871", "H 2.141 1.472 3.082", "H -0.090 2.034 2.420", "H 1.734 3.314 1.653", "H -3.970 -1.225 -0.298", "H -2.862 -0.380 0.376", "H 0.516 0.600 -2.527", "H -0.964 0.132 -2.628", "H -3.136 0.258 -3.311", "H -3.028 0.263 -1.758"], "the products' complex": ["O -0.567 -2.270 0.439", "Si 0.538 -2.081 -0.758", "O 0.235 -0.930 -1.789", "O 2.035 -2.050 -0.055", "C -0.349 1.263 1.197", "Si 0.066 0.369 2.787", "Si 1.068 2.133 0.342", "F 0.624 -3.535 -1.498", "O 2.201 0.312 -3.049", "O -2.026 0.334 -1.990", "O -3.001 -1.117 0.083", "H -1.462 -1.858 0.325", "H -1.129 -0.132 -1.921", "H 2.275 -1.243 0.423", "H -1.142 2.002 1.407", "H 0.441 1.346 3.845", "H 1.217 -0.551 2.598", "H -1.091 -0.420 3.283", "H 1.597 3.235 1.191", "H 0.636 2.717 -0.954", "H 2.185 1.188 0.080", "H 2.747 0.705 -2.353", "H 1.467 -0.163 -2.555", "H -1.852 1.256 -1.748", "H -2.745 -0.504 -0.656", "H -3.197 -0.539 0.835", "H -0.771 0.531 0.490"]}, "run_times": ["search by a learned potential (OrbMol-v2) plus a model of solvation (27 atoms): 688 s on 32 vCPUs (AMD EPYC).", "convergence of saddles, with the descents to their ends, by B3LYP-D4 in C-PCM water, in PySCF, 4 runs (27 atoms): 119 to 812 s each on 8 vCPUs (AMD EPYC).", "relaxation of the lowest candidates by B3LYP-D4 in C-PCM water, in PySCF, 4 runs (17 to 27 atoms): 155 to 942 s each on 8 vCPUs (AMD EPYC).", "vibrations by B3LYP-D4 in C-PCM water, in PySCF, 6 runs (17 to 27 atoms): 204 to 1,070 s each on 16 vCPUs (AMD EPYC, Intel Xeon).", "search by a learned potential (OrbMol-v2) plus a model of solvation, 3 runs (10 to 17 atoms): 22 to 170 s each on 16 vCPUs (AMD EPYC, Intel Xeon).", "relaxation of the lowest candidates by B3LYP-D4 in C-PCM water, in PySCF, 4 runs (2 to 11 atoms): 12 to 149 s each on 4 vCPUs (AMD EPYC, Intel Xeon).", "vibrations by B3LYP-D4 in C-PCM water, in PySCF, 4 runs (2 to 11 atoms): 7 to 106 s each on 4 vCPUs (AMD EPYC, Intel Xeon).", "search by a learned potential (OrbMol-v2) plus a model of solvation, 2 runs (2 to 8 atoms): 11 to 142 s each on 4 vCPUs (AMD EPYC).", "def2-TZVPD single points in PySCF, in four functionals in SMD water, and in ωB97M-V also in C-PCM and a vacuum, 10 runs (2 to 27 atoms): 11 to 1,029 s each on 4 vCPUs (AMD EPYC, Intel Xeon)."]}